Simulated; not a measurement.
{"formula": "Ba2Si", "space_group": "Pnma", "property": "vacancy", "of": {"defect": "Ba vacancy", "site": ["Ba", "4c", 0.0189, 0.25, 0.1715], "charge": 0}, "method": {"name": "r²SCAN supercell, relaxed in a fixed cell", "program": "dft", "known_error": "In 25 pure metals the vacancy's energy was 0.3 eV from the measured one on average and up to 1.1 eV off, and five vacancies other than O's in compounds with a gap were 0.2 to 1.1 eV too low; no alloy or metallic compound was checked, and of magnetic compounds only two oxides, whose O vacancies were 0.3 and 0.9 eV too high."}, "notes": ["It is in a supercell of 72 atoms that repeats every 13.2 Å.", "In the compound the chemical potential of Ba is at most its element's, and wherever it is lower, the vacancy costs less by as much.", "This functional tends to spread holes that may really be localised, with a distortion and a deep level, and no starting structure was made to localise a single one.", "Only the neutral defect was calculated, though in a crystal with a gap a charged one may cost less.", "An element's sites are numbered in the order in which the structure lists them."], "caution": "Some of these results are doubtful; see the notes after them.", "values": {"formation_energy_with_its_atom_put_in_its_element_eV": 1.76, "the_same_with_no_atom_moved_eV": 2.67, "element_as": "bcc Ba (space group Im-3m)", "change_of_net_moment_muB": 0.0}, "structure": {"cell": {"a": 8.465, "b": 5.411, "c": 10.121}, "sites": [["Ba", "4c", 0.0189, 0.25, 0.1715], ["Ba", "4c", 0.1464, 0.25, 0.5835], ["Si", "4c", 0.2492, 0.25, 0.9003]], "relaxed_in": "r²SCAN", "starting_structure": "a calculated one from the Materials Project"}, "ground_state": {"method": "r²SCAN", "program": "dft", "energy_above_hull_meV_per_atom": 0, "magnetic_order": "none"}, "notes_on_the_results": {"notes": ["Of the sites that DFT relaxed, the cheapest is Ba1.", "Relaxing moves the nearest atoms: 3 Si by 0.05 to 0.20 Å outwards; 4 Ba by 0.26 to 0.41 Å inwards. One further Ba atom moves by 1.5 Å.", "The crystal's gap in r²SCAN is 0.16 eV, and the vacancy leaves 2.0 holes in the valence band or near it. Electrons or holes crowd the band of so small a cell, and an estimate of that, 0.41 eV, has been taken off the energy. Even so, the vacancy's energy can lie 0.5 eV from a lone one's.", "A learned potential (PET-OMat) gave DFT its first guesses, and found no other low minimum by pushing the atoms around this vacancy. From the undistorted crystal, DFT reached the same energy. Also relaxed: Ba2, 0.05 eV higher (its largest move is Ba's 0.39 Å).", "The remaining notes are on the crystal's structure and ground state.", "In r²SCAN, a gap as narrow as this crystal's is often half the real one, or less."]}, "run_times": {"this_property": ["The learned potential PET-OMat, relaxations of a supercell with a vacancy (71 atoms, 2 defect positions): 50 s on 16 vCPUs (AMD EPYC).", "r²SCAN relaxation in a fixed cell, 5 runs (4 k-points): from 32 s (72 atoms, 5 steps) to 71 s (71 atoms, 8 steps) on 16 vCPUs (AMD EPYC), summing to 4.2 min.", "r²SCAN single point, 12 runs (71 atoms): from 24 s (4 k-points) to 78 s (4 k-points, spin-polarised) on 16 vCPUs (AMD EPYC), summing to 11 min.", "r²SCAN single point, 2 runs (12 atoms): 9 s (24 k-points) and 19 s (96 k-points) on 4 vCPUs (AMD EPYC).", "Together these used 4.2 vCPU-hours.", "Its runs, timed or not, include those on the perfect crystal, but not any shared ones behind its element's energy."]}}